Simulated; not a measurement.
{"formula": "Ca2Sb2O7", "space_group": "Imma", "property": "lattice thermal conductivity", "of": {"temperature_K": 300}, "method": {"name": "the phonons' Boltzmann equation with three-phonon, four-phonon and isotope scattering, and wave-like tunnelling between branches, on forces from r²SCAN", "program": "The DFT code, phono3py 4.13 and FourPhonon 1.3, with our own scripts for the force constants", "known_error": "In our test of r²SCAN near 300 K on 7 crystals with such strongly damped phonons, it was typically a factor of 1.4 from the measured value, and mostly too low."}, "notes": ["The crystal is taken as perfectly ordered, and any mixing of its elements on one kind of site, as in a solid solution, would usually lower the conductivity, and greatly if their masses differ widely.", "The conductivity is a mean over directions, for the perfect lattice as it is at 0 K, whether or not that survives to this temperature.", "The force constants were fitted to the forces in 64 randomly displaced supercells, with Born charges found by perturbation theory with r²SCAN.", "The strongest bonds set the cubic forces' share, which says little of a loosely held atom.", "The carriers' medians are weighted by the heat that each mode carries, and that of the free path needn't be the product of the other two. These medians follow whichever modes still carry the heat, so more scattering can raise them.", "Branches are counted from the lowest at each wavevector.", "The phonons' mesh has 250 wavevectors, and a listed mode's share of the heat is that of all its equivalent wavevectors together. The modes nearest Γ also stand for the longer waves that the mesh misses, so their shares, and those of the lowest frequencies, depend on the mesh. The four-phonon rates are sampled at random, so the lifetime and share of a mode that is scattered mostly that way can be far off.", "Tunnelling between branches is in the conductivity, and is left out of the shares of the heat and of the medians.", "The grains' walls are taken to scatter every phonon. The values by axis within one grain have the bulk crystal's tunnelling.", "An element's sites are numbered in the order in which the structure lists them.", "Wavevectors q are in the reciprocal axes of the conventional cell. After ≡ comes the shortest equivalent one.", "The values leave out spin–orbit coupling.", "The remaining notes are on the crystal's structure and ground state.", "The gap in r²SCAN is typically 20 to 30% too narrow, by our tests."], "caution": "Some of these results are doubtful; see the notes after them.", "structure": {"cell": {"a": 7.314, "b": 10.228, "c": 7.479}, "sites": [["Ca", "4a", 0, 0, 0], ["Ca", "4c", 0.25, 0.25, 0.25], ["Sb", "4b", 0, 0, 0.5], ["Sb", "4d", 0.25, 0.25, 0.75], ["O", "4e", 0, 0.25, 0.8472], ["O", "8h", 0, 0.0938, 0.2713], ["O", "16j", 0.2086, 0.1182, 0.5634]], "relaxed_in": "r²SCAN", "starting_structure": "a calculated one from the Materials Project"}, "values": {"conductivity_W_per_m_K": 2.9, "conductivity_by_axis_W_per_m_K": {"a": 2.8, "b": 3.4, "c": 2.5}, "isotopically_pure_conductivity_W_per_m_K": 2.9, "conductivity_in_100_nm_grains_W_per_m_K": 2.4, "conductivity_by_axis_within_one_100_nm_grain_W_per_m_K": {"a": 2.4, "b": 2.6, "c": 2.1}, "frequency_below_which_heat_is_carried_in_100_nm_grains_cm-1": {"50%": 98, "90%": 408}, "percent_of_heat_by_the_lowest_three_branches_in_100_nm_grains": 48, "lattice_thermal_diffusivity_mm2_per_s": 1.2, "isochoric_heat_capacity_MJ_per_m3_K": 2.48, "heat_carriers": {"median_free_path_nm": 14, "median_speed_km_per_s": 3.6, "median_lifetime_ps": 4.5, "percent_of_heat_capacity_that_carries_half_the_heat": 0.49}, "frequency_below_which_heat_is_carried_cm-1": {"50%": 69, "90%": 349}, "percent_of_heat_by_frequency_cm-1": {"0 to 100": 62, "100 to 200": 19, "200 to 300": 6, "300 to 400": 4, "400 to 500": 3, "500 to 600": 1, "over 600": 4}, "percent_of_heat_by_branch": {"1": 10, "2": 31, "3": 18, "4": 2, "5": 3, "6": 3, "7 to 66": 33}, "modes_that_carry_the_most_heat": [{"branch": 3, "at": "q = (0, 1/5, 0)", "equivalent_wavevectors": 2, "frequency_cm-1": 46, "speed_km_per_s": 7.0, "lifetime_ps": 23, "percent_of_heat": 7.7}, {"branch": 2, "at": "q = (1/5, 1/5, 0)", "equivalent_wavevectors": 4, "frequency_cm-1": 47, "speed_km_per_s": 4.0, "lifetime_ps": 22, "percent_of_heat": 6.0}, {"branch": 2, "at": "q = (0, 1/5, 0)", "equivalent_wavevectors": 2, "frequency_cm-1": 30, "speed_km_per_s": 4.5, "lifetime_ps": 32, "percent_of_heat": 4.5}, {"branch": 2, "at": "q = (0, 1/5, 1/5)", "equivalent_wavevectors": 4, "frequency_cm-1": 46, "speed_km_per_s": 3.9, "lifetime_ps": 18, "percent_of_heat": 4.5}, {"branch": 3, "at": "q = (0, 0, 1/5)", "equivalent_wavevectors": 2, "frequency_cm-1": 61, "speed_km_per_s": 6.4, "lifetime_ps": 7.9, "percent_of_heat": 3.5}, {"branch": 3, "at": "q = (1/5, 0, 0)", "equivalent_wavevectors": 2, "frequency_cm-1": 70, "speed_km_per_s": 7.3, "lifetime_ps": 5.8, "percent_of_heat": 3.5}, {"branch": 1, "at": "q = (1/5, 1/5, 0)", "equivalent_wavevectors": 4, "frequency_cm-1": 44, "speed_km_per_s": 3.6, "lifetime_ps": 14, "percent_of_heat": 3.3}, {"branch": 2, "at": "q = (1/5, 1/5, 1/5)", "equivalent_wavevectors": 8, "frequency_cm-1": 62, "speed_km_per_s": 3.9, "lifetime_ps": 6.5, "percent_of_heat": 3.1}], "heat_capacity_weighted_anharmonic_linewidth_percent_of_frequency": 4.7, "that_linewidth_without_four_phonon_scattering_percent": 2.8, "cubic_forces_at_classical_thermal_displacements_percent_of_harmonic": 14, "four_phonon_percent_of_heat_carrying_phonons_scattering": 20, "tunnelling_percent_of_conductivity": 23}, "ground_state": {"method": "r²SCAN", "program": "dft", "energy_above_hull_meV_per_atom": 0, "magnetic_order": "none"}, "notes_on_the_results": {"notes": ["The conductivity would be 47% higher without four-phonon scattering, and unchanged in the relaxation-time approximation. The rise without four-phonon scattering is more than those collisions' share suggests, partly since it rests on modes with little other scattering, which are sampled coarsely.", "Our own correction for the longest sound waves, which phono3py's mesh samples poorly, gives 13% of the conductivity.", "Tunnelling isn't calculated again for the mean values without four-phonon scattering, with one isotope of each element and in grains, but is held at 0.67 W/(m K).", "By the fitted force constants, the lowest optical mode at Γ is 81 cm⁻¹, with 90% of its kinetic energy on Ca (59% on Ca2 and 31% on Ca1); and the lowest mode of the waves that double the cell, at the zone-boundary point q = (0, 0, 1) ≡ (0, 1, 0), is 56 cm⁻¹, with 42% of its kinetic energy on O (24% on O1 and 14% on O3), 41% on Ca (41% on Ca1) and 17% on Sb (17% on Sb1).", "At 300 K its phonons are strongly damped. Heat then also shifts their frequencies, which is left out, and can change the value by a third or more.", "A separate calculation of its harmonic spectrum, by frozen waves, found no imaginary mode at its own wavevectors.", "The remaining notes are on the crystal's structure and ground state.", "Only estimates put some other structures of this formula higher, so one may still be lower. They rest partly on a stored DFT result in the DFT code's r²SCAN+rVV10, shifted by a fit to the scale of the DFT code's r²SCAN, and partly on structures that a learned potential relaxed, and DFT didn't."]}, "run_times": {"this_property": ["Drawing of randomly displaced supercells: 3 s on 4 vCPUs (AMD EPYC).", "r²SCAN single point, 52 runs: from 7 s (110 atoms, 2 k-points) to 26 s (110 atoms, 2×2×2 k-mesh) on 16 vCPUs (AMD EPYC), summing to 13 min.", "r²SCAN single point, 16 runs: from 19 s to 40 s (both of those: 66 atoms, 4 k-points) on 4 vCPUs (AMD EPYC), summing to 7.7 min.", "r²SCAN DFPT permittivity and Born charges with their ground state (22 atoms, 45 k-points, further k-points of its own for the field's response): 19 s on 16 vCPUs (AMD EPYC).", "phono3py and FourPhonon, phonon Boltzmann transport with three-phonon scattering and randomly sampled four-phonon processes, after a fit of force constants to given forces (22 atoms, 250 three-phonon q-points): 5.3 min on 16 vCPUs (AMD EPYC).", "Together these used 5.4 vCPU-hours."]}}